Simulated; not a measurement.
{"formula": "Sc4NiIr3", "space_group": "I4/mmm", "property": "magnetic moments under pressure", "method": {"name": "r²SCAN, from cells of slightly less and more volume with the shape and atoms relaxed, at 0 K", "program": "dft", "known_error": "In our tests of r²SCAN on three strongly magnetic metals, the net moment's fall with pressure was within 12% of the measured one in two of them, but three times too small in YFe₂, and in 29 crystals whose d ln m/d ln V was 1 or more, another meta-GGA found no magnetic order in half, and typically differed by a factor of two in the rest."}, "notes": ["The values leave out spin–orbit coupling."], "caution": "The crystal's structure or ground state is in some doubt; see the notes after the results.", "structure": {"cell": {"a": 4.492, "c": 12.987}, "sites": [["Sc", "8g", 0, 0.5, 0.1239], ["Ni", "2a", 0, 0, 0], ["Ir", "2b", 0, 0, 0.5], ["Ir", "4e", 0, 0, 0.2493]], "relaxed_in": "r²SCAN", "starting_structure": "a calculated one from the Alexandria database"}, "values": {"log_moment_slope_with_log_volume": 12.8, "hydrostatic_bulk_modulus_GPa": 161}, "ground_state": {"method": "r²SCAN", "program": "dft", "energy_above_hull_meV_per_atom": 3, "magnetic_order": "antiferromagnetic", "kind_of_order_is_decided_in_this_method": false}, "notes_on_the_results": {"notes": ["With 2% less and more volume (steps of 0.02 in ln V), and the shape and atoms relaxed, in the same magnetic order, the pressure changes by +3.36 and −3.08 GPa, which is a bulk modulus of 161 GPa. Each 1% of volume changes a by 0.34% and c by 0.31%.", "The integral of the spin density's size, which is 0.05 μB per atom, changes by −27.70% when squeezed and by +23.44% when stretched, so d ln m/d ln V is 12.79.", "The remaining notes are on the crystal's structure and ground state.", "The magnetic order is undecided, since the lowest states are too close to rank with confidence. Only some starts reach its moments, and DFT often gives such a metal moments that the real one lacks, so this one's may not be real."]}, "run_times": {"this_property": ["r²SCAN relaxation in a fixed cell, 7 runs (16 atoms, 400 k-points, spin-polarised): from 60 s (1 step) to 2.2 min (3 steps) on 16 vCPUs (AMD EPYC), summing to 11 min."]}}